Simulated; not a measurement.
{"formula": "BiCdInS4", "space_group": "Imma", "property": "refractive index and optical absorption", "method": {"name": "r²SCAN+rVV10 by independent particles, moved to HSE06's gap, without excitons, local fields, phonons or spin–orbit coupling", "program": "dft", "known_error": "In our tests on 54 crystals with direct gaps over 1.2 eV, it missed the refractive index measured below the gap by 3% on average, while Abbe numbers were about a quarter too high, and absorption near the edge was often only half the measured."}, "notes": ["If p, d or f levels of Bi form a band edge, spin–orbit coupling mixes them, which can brighten a weak or forbidden transition, though not one that parity forbids.", "The onsets share the error of HSE06's gap. In our tests on 150 semiconductors to which it gave 1 to 4 eV, HSE06 missed the measured gap by 0.3 eV on average, and was up to about 1 eV too narrow in ionic ones."], "caution": "The crystal's structure or ground state is in some doubt; see the notes after the results.", "values": {"refractive_index_at_long_wavelengths": 2.74, "electronic_permittivity": 7.51, "refractive_index_at_589_nm": 3.0, "refractive_index_at_589_nm_by_polarisation": {"along a": 3.02, "along b": 2.98, "along c": 3.01}, "birefringence_at_long_wavelengths": 0.028, "birefringence_at_589_nm": 0.048, "abbe_number": null, "onset_of_direct_absorption_at_1_per_μm_eV": 2.55, "onset_above_band_gap_eV": 1.12, "onset_of_direct_absorption_at_10_per_μm_eV": 3.09, "direct_absorption_at_589_nm_per_μm": 0, "efficiency_of_an_ideal_solar_cell_0.5_μm_thick_by_direct_absorption_percent": 5.7}, "structure": {"cell": {"a": 7.871, "b": 7.863, "c": 11.217}, "sites": [["Bi", "4c", 0.25, 0.25, 0.25], ["Cd", "4e", 0, 0.25, 0.6243], ["In", "4a", 0, 0, 0], ["S", "8h", 0, 0.0012, 0.2336], ["S", "8i", 0.2273, 0.25, 0.0008]], "relaxed_in": "r²SCAN+rVV10", "starting_structure": "a calculated one from the Alexandria database"}, "ground_state": {"method": "r²SCAN+rVV10", "program": "dft", "energy_above_hull_meV_per_atom": 39, "magnetic_order": "none"}, "notes_on_the_results": {"notes": ["Every transition is moved up by 0.51 eV, which makes the least direct gap 2.31 eV, as in HSE06. The band gap in HSE06 is 1.43 eV, and without phonons nothing is absorbed between the two.", "The transition across r²SCAN+rVV10's least direct gap, at Γ, is forbidden or nearly so: its Kane energy 2|p|²/m is under 0.01 eV. The first transition at that point whose mean Kane energy is 1 eV or more lies 0.42 eV higher.", "The polarisations' onsets lie close together: their spread, from where one reaches 1 per μm to where all do, is 0.07 eV.", "Up to 9 eV, the mean ε₂, smoothed by 0.1 eV, has a peak of 15 at 4.5 eV.", "The mean index rises by 0.3072 from 656 to 486 nm, for an Abbe number of 6.5, which doesn't count, since the crystal absorbs at or near those wavelengths.", "Sunlight (AM1.5G) offers 31.7 mA/cm² above the band gap of 1.43 eV, of which a film 500 nm thick on a mirror, with no reflection at its front, absorbs 5.7 by direct transitions. With only the radiative loss of a perfect absorber with that gap, a film's efficiency would be 5.7%. With so indirect a gap a real film also absorbs with a phonon's help, as silicon does, and could be far more efficient.", "The remaining notes are on the crystal's structure and ground state.", "Spin–orbit coupling narrows the gap in r²SCAN+rVV10 little, if at all. In our tests on such compounds of Pb, Bi or Po, that gap was typically 20 to 30% narrower than HSE06's, which may itself be too wide."]}, "run_times": {"this_property": ["HSE06 single point with band energies (14 atoms, 48 k-points, bands at 4 k-points): 48 s on 16 vCPUs (Intel Xeon).", "r²SCAN+rVV10 single point with independent-particle optics (14 atoms, 48 k-points, 136 bands, k·p interpolation between the k-points): 76 s on 4 vCPUs (Intel Xeon).", "r²SCAN+rVV10 single point with independent-particle optics (14 atoms, 48 k-points, 1 k-point for the optics, 25 empty bands): 41 s on 4 vCPUs (Intel Xeon).", "Together these used 21 vCPU-minutes."]}}